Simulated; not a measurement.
{"formula": "AuIn7", "space_group": "Fm-3m", "property": "plasma frequency and Fermi velocity", "method": {"name": "r²SCAN", "program": "The DFT code and BoltzTraP2 26.3.1", "known_error": "In our tests on 28 metals, its plasma frequencies missed the measured ones by 13% in the median and were mostly too high, most of all in the magnets Fe and FeSn, at 1.7 and 2.6 times the measured."}, "notes": ["BoltzTraP2 interpolated the bands from 4495 irreducible k-points. The sums over the Fermi surface are at 300 K, without spin–orbit coupling. The plasma frequency is Drude's, unscreened. All electrons are taken to have one mean free path λ, which isn't calculated. Correlations that make electrons heavier are left out."], "values": {"plasma_frequency_eV": 8.6, "rms_fermi_velocity_1e5_m_per_s": 13.3, "resistivity_times_mean_free_path_1e-16_ohm_m2": 9.16}, "structure": {"cell": {"a": 9.246}, "sites": [["Au", "4a", 0, 0, 0], ["In", "4b", 0.5, 0.5, 0.5], ["In", "24d", 0, 0.25, 0.25]], "relaxed_in": "r²SCAN", "starting_structure": "a calculated one from the Alexandria database"}, "ground_state": {"method": "r²SCAN", "program": "dft", "energy_above_hull_meV_per_atom": 121, "magnetic_order": "none"}, "notes_on_the_results": {"notes": ["On their own k-mesh, these sums have 0.40 states per eV and atom at the Fermi level."]}, "run_times": {"this_property": ["r²SCAN single point with band energies, 3 runs (8 atoms, 6×6×6 k-mesh): from 9 s (bands at 20 k-points) to 27 s (bands at 104 k-points) on 4 vCPUs (Intel Xeon), summing to 54 s.", "r²SCAN single point with band energies, 12 runs (8 atoms, 6×6×6 k-mesh): from 7 s (bands at 249 k-points) to 65 s (bands at 1,498 k-points) on 16 vCPUs, summing to 4.4 min.", "BoltzTraP2, band interpolation and Boltzmann transport, 6 runs (8 atoms, 8 bands): from 12 s (249 irreducible k-points) to 50 s (1,661 irreducible k-points) on 4 vCPUs (AMD EPYC), summing to 2.0 min.", "BoltzTraP2, band interpolation and Boltzmann transport (8 atoms, 8 bands, 4,495 irreducible k-points): 3.2 min on 32 vCPUs (Intel Xeon).", "Together these used 3.1 vCPU-hours."]}}